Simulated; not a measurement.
{"formula": "Ti4InSn", "space_group": "C2/m", "property": "electric field gradients and quadrupole couplings", "method": {"name": "r²SCAN", "program": "dft", "known_error": "In our tests on 74 crystals, 83 quadrupole couplings of various elements lay typically 10% from the measured ones, and within 25% four times in five, though small ones can be far off."}, "notes": ["The gradients are for atoms at rest. Vzz is the tensor's principal value of largest size. A coupling is the size of eQVzz/h, for the isotope's tabulated quadrupole moment Q (Stone, IAEA, INDC(NDS)-0833, 2021). A site's number counts its element's sites in the structure's order.", "Spin–orbit coupling is left out, which can move the gradients at and beside In and Sn. In our tests it moved some heavy elements' by next to nothing, and Bi's in Bi₂Se₃ by over half."], "caution": "Some of these results are doubtful; see the notes after them.", "structure": {"cell": {"a": 10.105, "b": 3.151, "c": 7.407, "beta": 111.51}, "sites": [["Ti", "4i", 0.3279, 0, 0.6634], ["Ti", "4i", 0.3286, 0, 0.1649], ["In", "2a", 0, 0, 0], ["Sn", "2c", 0, 0, 0.5]], "relaxed_in": "r²SCAN", "starting_structure": "a calculated one from the Alexandria database"}, "values": {"sites": {"Ti1": {"Vzz_1e21_V_per_m2": -1.61, "asymmetry": 0.51, "isotope": "49Ti", "quadrupole_coupling_size_MHz": 9.64, "highest_NQR_line_MHz": 2.01}, "Ti2": {"Vzz_1e21_V_per_m2": -1.6, "asymmetry": 0.94, "isotope": "49Ti", "quadrupole_coupling_size_MHz": 9.57, "highest_NQR_line_MHz": 1.86}, "In": {"Vzz_1e21_V_per_m2": 9.69, "asymmetry": 0.47, "Vzz_axis": "along b (towards a neighbouring In)", "isotope": "115In", "quadrupole_coupling_size_MHz": 181, "highest_NQR_line_MHz": 29.6}, "Sn": {"Vzz_1e21_V_per_m2": 12.9, "asymmetry": 0.07}}}, "ground_state": {"method": "r²SCAN", "program": "dft", "energy_above_hull_meV_per_atom": 41, "magnetic_order": "none"}, "notes_on_the_results": {"notes": ["By Löwdin's projections, In's p orbital along the axis of Vzz holds 0.80 electrons, and the two across it 0.97 each on average. These counts move charge from anions to cations, so they compare only between sites with like neighbours, and to about 0.03 electron. In our tests an imbalance of under 0.2 electron followed the gradient poorly.", "At Ti1, Ti2 and Sn, a coarser mesh of k-points may change the gradient by up to a quarter, or by 0.04 × 10²¹ V/m² where it is small.", "Where the asymmetry is near 1, Vzz's sign and axis say little."]}, "run_times": {"this_property": ["r²SCAN single point with electric field gradients, 2 runs (6 atoms): 14 s (1,920 k-points) and 25 s (3,888 k-points) on 16 vCPUs (AMD EPYC).", "r²SCAN single point (6 atoms, 972 k-points): 12 s on 16 vCPUs (AMD EPYC).", "Together these used 14 vCPU-minutes."]}}